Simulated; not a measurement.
{"formula": "SrCa3Te4", "space_group": "Cmmm", "property": "point defect", "of": {"defect": "Ca on Sr's site"}, "method": {"name": "r²SCAN+rVV10 supercell at one k-point, searched from several starting structures in PBEsol, corrected for its size, and set against HSE06's band edges", "program": "VASP 6.6.1, with our DFT code for the band edges and the permittivity, and pydefect 0.10.1 for the correction"}, "notes": ["Charges from +2 to −2 were calculated, in a supercell of 48 atoms whose images lie 12.0 Å apart. There, at one mean-value k-point, away from Γ, VASP relaxed 15 defect structures with PBEsol, and then, with r²SCAN+rVV10, the best at each charge that the defect held. A relaxation stops, often at its first step in the second functional, once it is predicted to gain under 4 meV more in the first or 8 meV in the second, and that gain is counted. One that runs out of steps may have up to 50 meV left. The size correction (after Kumagai and Oba) uses a static permittivity of 11.2.", "An electron that might trap itself beside it wasn't sought. Only the nearest neighbours are listed, so longer bonds may be left out.", "The remaining notes are on the crystal's structure and ground state.", "The gap in r²SCAN+rVV10 is typically 20 to 30% too narrow, by our tests.", "With spin–orbit coupling a gap in r²SCAN+rVV10 is usually too narrow, so it needn't be nearer the real one than the gap without."], "caution": "Some of these results are doubtful; see the notes after them.", "values": {"host_band_gap_eV": 2.31, "stable_charges": [0], "transition_levels": [], "formation_energy_with_fermi_level_at_valence_band_top_eV": {"0": -0.06}, "formation_energy_with_fermi_level_in_mid_gap_eV": -0.06, "growth_for_these_energies": {"favours_the_defect": "most", "chemical_potentials_from_elements_at_0_K_eV": {"Ca": -3.85, "Sr": -4.08}, "in_equilibrium_with": ["the phases into which the crystal would decompose, in its place", "solid CaTe from the Materials Project", "solid SrTe from the Materials Project"]}}, "structure": {"cell": {"a": 9.095, "b": 12.858, "c": 4.545}, "sites": [["Sr", "2a", 0, 0, 0], ["Ca", "2b", 0.5, 0, 0], ["Ca", "4f", 0.25, 0.25, 0.5], ["Te", "4h", 0.2586, 0, 0.5], ["Te", "4i", 0, 0.2543, 0]], "relaxed_in": "r²SCAN+rVV10", "starting_structure": "a calculated one from the Alexandria database"}, "ground_state": {"method": "r²SCAN+rVV10", "program": "our DFT code", "energy_above_hull_meV_per_atom": 9, "magnetic_order": "none"}, "notes_on_the_results": {"notes": ["Aligned by the mean electrostatic potential, HSE06's valence-band top lies 0.24 eV below r²SCAN+rVV10's, and its conduction-band bottom 0.16 eV above r²SCAN+rVV10's, whose gap is 1.91 eV with the supercell's settings. These values leave out spin–orbit coupling, which narrows the ground state's gap by 0.27 eV. Unless it is said below, a deep level stays put while those edges move, so its depth changes by that edge's shift.", "The defect is neutral at every Fermi level, with no level in the gap.", "At a charge of 0, it has 6 Te at 3.20 Å, where Sr had 6 Te at 3.27 Å.", "These energies put the crystal 9 meV per atom above its competing phases of other formulas, which is within the functional's error, so it is taken as level with them, which narrows the chemical potentials' range or fixes them.", "With the Fermi level at the valence-band top, the formation energy is 1.25 eV at a charge of +2. By these runs that charge is never stable, and in a larger cell the defect may not keep it.", "When neutral it costs about nothing, so it mixes freely with the host."], "on_the_method": {"known_error": "This sort of defect wasn't checked systematically, but donors' levels deeper than 0.1 eV were 0.4 eV from measured ones on average, and anion vacancies' 0.6 eV; formation energies were 0.5 eV off for Schottky and Frenkel pairs, nearly all in halides, and a like calculation of neutral oxygen vacancies was 0.8 eV off."}}, "run_times": {"this_property": ["Our DFT code, r²SCAN single point, 2 runs (8 atoms): 9 s (32 k-points) and 18 s (128 k-points) on 4 vCPUs (AMD EPYC).", "Our DFT code, r²SCAN single point with band energies, 2 runs (8 atoms, 32 k-points): 10 s (bands at 15 k-points) and 16 s (bands at 63 k-points) on 4 vCPUs (AMD EPYC).", "Our DFT code, HSE06 single point with band energies (8 atoms, 45 k-points, bands at 1 k-point): 47 s on 16 vCPUs (Intel Xeon).", "Our DFT code, r²SCAN single point with band energies (8 atoms, 105 k-points, bands at 4 k-points): 10 s on 4 vCPUs (Intel Xeon).", "Our DFT code, r²SCAN DFPT Γ-point phonons, permittivity and Born charges with their ground state (8 atoms, 54 k-points, further k-points of its own for the field's response): 1.9 min on 16 vCPUs (Intel Xeon).", "pydefect, finite-size charge corrections, 16 runs: 2 to 3 s each on 4 vCPUs, summing to 34 s.", "Its runs, timed or not, include those on the perfect crystal, and any on an element, but not those behind its hull of competing phases."]}}